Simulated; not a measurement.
{"formula": "SrLaAuSeS2", "space_group": "Cmcm", "property": "phonon spectrum", "method": {"name": "harmonic phonons by finite displacements in r²SCAN+rVV10", "program": "Our DFT code for the forces and phonopy 4.13 for the interpolation, with our own scripts for the force constants and sums", "known_error": "In our tests of r²SCAN, 11 of 136 crystals with a measured structure had an imaginary mode, and in 7 crystals whose lowest mode was at 20i to 73i cm⁻¹, VASP's lay within 9 cm⁻¹ of it."}, "notes": ["The force constants are from frozen waves at 6 distinct wavevectors, on a superlattice that is at least 8 Å across.", "The LO–TO splitting is from Born charges and ε∞ found by perturbation theory in our DFT code with r²SCAN.", "The optical frequencies at Γ are without the shift of the longitudinal modes.", "The zone's boundary is listed only where a wave doubles the cell.", "The dispersion's lines are in the reciprocal axes of the conventional cell, and run from Γ up to the wave that doubles the primitive cell. A point with * is interpolated, which is least sure for the lowest branches, and can make a real mode imaginary. At ζ = 0 the longitudinal modes have their shift for that direction. On a superlattice under 10 Å across, a low mode with * can be off by half or more, as one was in our test of HfVGe.", "A negative frequency is an imaginary one.", "Wavevectors q are in the reciprocal axes of the conventional cell. After ≡ comes the shortest equivalent one.", "The values leave out spin–orbit coupling.", "The remaining notes are on the crystal's structure and ground state.", "The gap in r²SCAN+rVV10 is typically 20 to 30% too narrow, by our tests."], "caution": "Some of these results are doubtful; see the notes after them.", "values": {"has_imaginary_modes": true, "most_imaginary_frequency_cm-1": -26, "most_imaginary_at": "q = (1, 0, 0) ≡ (0, 1, 0)", "highest_frequency_cm-1": 277, "optical_frequencies_at_gamma_cm-1": [26, 27, 41, 43, 52, 59, 63, 65, 70, 80, 93, 106, 108, 125, 132, 138, 140, 143, 144, 159, 164, 167, 174, 182, 183, 188, 213, 230, 234, 240, 259, 265, 268], "highest_longitudinal_frequency_at_gamma_cm-1": 272, "frequencies_at_zone_boundary_cm-1": {"q = (1, 0, 0) ≡ (0, 1, 0)": [-26, 22, 28, 34, 48, 50, 50, 51, 59, 64, 69, 73, 82, 83, 89, 115, 118, 133, 136, 139, 145, 156, 166, 167, 174, 177, 180, 182, 189, 206, 234, 243, 246, 260, 262, 277], "q = (0, 0, 1/2)": [12, 12, 22, 22, 42, 42, 43, 43, 58, 58, 78, 78, 89, 89, 99, 99, 123, 123, 139, 139, 156, 156, 164, 164, 168, 168, 186, 186, 223, 223, 229, 229, 256, 256, 266, 266], "q = (1, 0, 1/2) ≡ (0, 1, 1/2)": [25, 25, 37, 37, 47, 47, 51, 51, 57, 57, 75, 75, 83, 83, 95, 95, 123, 123, 135, 135, 156, 156, 167, 167, 170, 170, 186, 186, 203, 203, 236, 236, 249, 249, 272, 272], "q = (1/2, 1/2, 0)": [39, 40, 44, 48, 48, 49, 56, 60, 61, 78, 91, 96, 99, 107, 121, 123, 129, 137, 143, 145, 159, 163, 173, 179, 179, 184, 191, 202, 206, 210, 230, 240, 245, 246, 260, 260], "q = (1/2, 1/2, 1/2)": [39, 39, 45, 45, 49, 49, 61, 61, 73, 73, 92, 92, 101, 101, 119, 119, 132, 132, 149, 149, 162, 162, 176, 176, 182, 182, 196, 196, 207, 207, 235, 235, 246, 246, 260, 260]}, "dispersion_cm-1": {"(ζ, 0, 0)": {"ζ = 0": [0, 0, 0, 26, 30, 41, 43, 52, 59, 63, 65, 70, 80, 93, 106, 108, 125, 132, 138, 143, 144, 149, 159, 164, 167, 182, 183, 188, 213, 230, 234, 240, 251, 259, 265, 268], "ζ = 1/2*": [40, 41, 43, 46, 48, 49, 56, 59, 62, 78, 91, 95, 99, 110, 116, 123, 136, 137, 141, 143, 162, 162, 173, 179, 179, 184, 191, 200, 208, 209, 230, 240, 245, 247, 259, 261], "ζ = 1": [-26, 22, 28, 34, 48, 50, 50, 51, 59, 64, 69, 73, 82, 83, 89, 115, 118, 133, 136, 139, 145, 156, 166, 167, 174, 177, 180, 182, 189, 206, 234, 243, 246, 260, 262, 277]}, "(0, ζ, 0)": {"ζ = 0": [0, 0, 0, 26, 27, 41, 43, 52, 59, 63, 66, 70, 80, 93, 106, 108, 129, 138, 140, 140, 143, 144, 159, 164, 174, 182, 183, 187, 188, 213, 234, 240, 259, 261, 268, 272], "ζ = 1/2*": [-15, 21, 27, 35, 37, 37, 44, 52, 59, 63, 68, 68, 81, 89, 94, 113, 129, 136, 138, 140, 144, 144, 164, 165, 175, 182, 182, 183, 189, 210, 232, 242, 254, 261, 263, 275], "ζ = 1": [-26, 22, 28, 34, 48, 50, 50, 51, 59, 64, 69, 73, 82, 83, 89, 115, 118, 133, 136, 139, 145, 156, 166, 167, 174, 177, 180, 182, 189, 206, 234, 243, 246, 260, 262, 277]}, "(0, 0, ζ)": {"ζ = 0": [0, 0, 0, 26, 27, 43, 45, 52, 59, 63, 65, 70, 80, 93, 108, 109, 125, 132, 138, 140, 143, 159, 163, 164, 167, 174, 182, 188, 213, 228, 230, 234, 251, 259, 265, 268], "ζ = 1/4*": [-7, 14, 24, 25, 31, 33, 49, 54, 56, 61, 64, 77, 84, 92, 102, 114, 116, 128, 139, 139, 150, 159, 163, 165, 166, 172, 184, 188, 216, 228, 230, 231, 253, 258, 265, 267], "ζ = 1/2": [12, 12, 22, 22, 42, 42, 43, 43, 58, 58, 78, 78, 89, 89, 99, 99, 123, 123, 139, 139, 156, 156, 164, 164, 168, 168, 186, 186, 223, 223, 229, 229, 256, 256, 266, 266]}}, "density_of_states": {"bin_width_cm-1": 20, "percent_of_modes": [0, 7, 14, 7, 8, 8, 6, 8, 9, 9, 6, 5, 7, 4], "percent_imaginary": 0.1}, "mean_frequency_cm-1": null, "zero_point_energy_meV_per_atom": null, "vibrational_entropy_J_per_K_mol_atoms": null, "isochoric_heat_capacity_J_per_K_mol_atoms": null}, "structure": {"cell": {"a": 4.129, "b": 13.545, "c": 10.956}, "sites": [["Sr", "4c", 0, 0.2349, 0.25], ["La", "4a", 0, 0, 0], ["Au", "4c", 0, 0.5293, 0.25], ["Se", "4c", 0, 0.9037, 0.25], ["S", "8f", 0, 0.3589, 0.57]], "relaxed_in": "r²SCAN+rVV10", "starting_structure": "a calculated one from the Open Quantum Materials Database"}, "ground_state": {"method": "r²SCAN+rVV10", "program": "our DFT code", "energy_above_hull_meV_per_atom": 104, "magnetic_order": "none"}, "notes_on_the_results": {"notes": ["There are imaginary modes at 1 of the 6 wavevectors that were calculated. The lowest calculated mode is 26i cm⁻¹ at the zone-boundary point q = (1, 0, 0) ≡ (0, 1, 0). It has 39% of its kinetic energy on Sr, 25% on La, 15% on Au and 15% on S, and moves the atoms mostly along c. Sr moves furthest. So the crystal would distort at 0 K, unless zero-point motion prevents it. Heat can make such a structure stable, which harmonic phonons can't show.", "The sums over the modes don't count as values, since they need every mode to be real. With every imaginary mode, which is 0.1% of all, taken as a real one of the same size, the sums over the zone give a mean frequency of 136 cm⁻¹, a zero-point energy of 25.4 meV per atom, and at 298 K an entropy of 40.6 and a heat capacity of 23.8 J/(K·mol of atoms)."]}, "run_times": {"this_property": ["Our DFT code, r²SCAN+rVV10 single point (12 atoms, 96 k-points): 25 s on 4 vCPUs (Intel Xeon).", "Our DFT code, r²SCAN+rVV10 single point, 55 runs: from 11 s (12 atoms, 96 k-points) to 97 s (24 atoms, 48 k-points) on 16 vCPUs, summing to 37 min.", "Our DFT code, r²SCAN DFPT permittivity and Born charges with their ground state (12 atoms, 81 k-points, further k-points of its own for the field's response): 53 s on 16 vCPUs (Intel Xeon).", "phonopy, phonon spectrum and thermal properties from given force constants (12 atoms): 3 s on 4 vCPUs (AMD EPYC).", "phonopy, phonon density of states from given force constants (12 atoms): 2 s on 4 vCPUs (AMD EPYC).", "phonopy, phonon dispersion from given force constants (12 atoms): 1 s on 4 vCPUs (AMD EPYC).", "Together these used 10 vCPU-hours."]}}